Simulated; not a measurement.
{"formula": "Ca2Hf7O16", "space_group": "R-3", "property": "Seebeck coefficient against doping and temperature", "of": {"carriers": "electrons"}, "method": {"name": "Boltzmann equation at a constant relaxation time, on HSE06's bands with spin–orbit coupling, as our own script fitted them to its levels and r²SCAN's", "program": "The DFT code and BoltzTraP2 26.3.1", "known_error": "In our only tests with gaps over 1 eV in r²SCAN, on three oxides and TiCoSb, whose gaps reach 2.2 eV, it fell short of all 14 measured coefficients, typically by a third. Our checks add no k-points between the lines that a note describes, so a value can occasionally be off by several times what they show, above all where many bands cross near an edge, as in a supercell."}, "notes": ["Each mass is that of one parabolic band with as many electrons and the same conductivity or Seebeck coefficient.", "The values without an axis are for grains of all orientations side by side.", "While one sign of carrier conducts, the coefficient depends on how the relaxation time changes with energy, and not on its length. The second set of values has scattering in proportion to the density of states, which in doped crystals missed measurements by more, nearly always falling short, and sometimes had the wrong sign.", "The highest power factor is sought among the dopings of 10¹⁷ to 10²¹ per cm³ that give the coefficient the carriers' own sign, and leave the Fermi level within 0.5 eV of the gap.", "Doping only moves the Fermi level in the static crystal's bands, which is crude at 10²¹ per cm³. Phonon drag and polarons are left out, and whether the crystal can be so doped or so heated isn't calculated.", "The remaining notes are on the crystal's structure and ground state.", "The gap in r²SCAN is typically 20 to 30% too narrow, by our tests."], "values": {"net_doping_per_cm3": [1e+18, 1e+19, 1e+20, 1e+21], "seebeck_coefficient_microvolt_per_K": {"300 K": [-732, -533, -334, -130], "600 K": [-755, -557, -358, -150], "900 K": [-774, -576, -377, -173]}, "seebeck_coefficient_with_scattering_by_density_of_states_microvolt_per_K": {"300 K": [-678, -480, -286, -108], "600 K": [-740, -541, -343, -142], "900 K": [-773, -575, -376, -178]}, "seebeck_coefficient_by_axis_microvolt_per_K": {"a": {"300 K": [-730, -532, -333, -129], "600 K": [-754, -556, -356, -149], "900 K": [-772, -574, -374, -170]}, "c": {"300 K": [-734, -536, -337, -132], "600 K": [-757, -559, -360, -152], "900 K": [-778, -579, -380, -177]}}, "conductivity_over_relaxation_time_1e18_per_ohm_m_s": {"300 K": [0.0064, 0.064, 0.63, 5.6], "600 K": [0.0041, 0.041, 0.41, 3.5], "900 K": [0.003, 0.03, 0.29, 2.6]}, "conductivity_over_relaxation_time_by_axis_1e18_per_ohm_m_s": {"a": {"300 K": [0.0059, 0.059, 0.59, 5.1], "600 K": [0.0038, 0.038, 0.37, 3.2], "900 K": [0.0027, 0.027, 0.27, 2.4]}, "c": {"300 K": [0.0073, 0.073, 0.73, 6.4], "600 K": [0.0048, 0.048, 0.47, 4.1], "900 K": [0.0035, 0.035, 0.35, 3.1]}}, "fermi_level_above_the_conduction_band_bottom_eV": {"300 K": [-0.16, -0.1, -0.04, 0.03], "600 K": [-0.38, -0.26, -0.14, -0.01], "900 K": [-0.6, -0.42, -0.24, -0.05]}, "conductivity_mass_in_electron_masses": {"300 K": [4.4, 4.4, 4.5, 5.1], "600 K": [6.9, 6.9, 7.0, 8.0], "900 K": [9.5, 9.5, 9.6, 11]}, "seebeck_mass_in_electron_masses": {"300 K": [6.3, 6.3, 6.2, 5.0], "600 K": [3.8, 3.8, 3.7, 3.1], "900 K": [2.9, 2.9, 2.9, 2.5]}, "highest_power_factor_over_relaxation_time_1e10_W_per_m_K2_s": {"300 K": 11, "600 K": 8.9, "900 K": 8.0}, "doping_at_that_power_factor_per_cm3": {"300 K": 5e+20, "600 K": 6e+20, "900 K": 7e+20}, "seebeck_coefficient_at_that_power_factor_microvolt_per_K": {"300 K": -190, "600 K": -204, "900 K": -201}, "gap_of_these_bands_eV": 5.98}, "structure": {"cell": {"a": 6.327, "c": 26.355}, "sites": [["Ca", "6c", 0, 0, 0.3333], ["Hf", "3a", 0, 0, 0], ["Hf", "18f", 0.0016, 0.3725, 0.8859], ["O", "6c", 0, 0, 0.238], ["O", "6c", 0, 0, 0.4263], ["O", "18f", 0.0076, 0.2882, 0.9596], ["O", "18f", 0.0135, 0.2876, 0.1361]], "relaxed_in": "r²SCAN", "starting_structure": "a calculated one from the Materials Project"}, "ground_state": {"method": "r²SCAN", "program": "dft", "energy_above_hull_meV_per_atom": 3, "magnetic_order": "none"}, "notes_on_the_results": {"notes": ["The bands are r²SCAN's, corrected by a fit to HSE06's own levels at 34 k-points. Near the edges the fit misses a point that is left out of it by about 2 meV, on average.", "The bands have a gap of 5.98 eV, against a gap of 4.91 eV in r²SCAN with spin–orbit coupling.", "Within 0.3 eV of their bottom, the conduction bands have minima at Γ (one valley), at the zone-boundary point k = (0, 0.5, 1) (one valley, 0.01 eV higher) and at a point near k = (0.29, 0.32, 1.26) (2 valleys, 0.27 eV higher). Here k is in the reciprocal axes of the conventional cell. Valleys with a barrier of under 15 meV between them count as one. Where two bands cross, the interpolation can make the crossing look like a valley.", "The sums count the calculated bands' states within 1.2 eV of the band edges, with BoltzTraP2's limit on the Fermi function's argument (fd._FD_XMAX) set to 60. For the second set, our script finds the mean squared velocity at each energy in bins of 0.005 meV, on up to eight randomly shifted k-meshes.", "BoltzTraP2 interpolated the bands from 306 k-points that symmetry leaves distinct, and misses further points near the edges by about 1 meV. The crystal's lattice planes lie up to 8.8 Å apart, so each k-point near a band edge was put on a line of 16 across the zone, at right angles to those planes. As a check, the sums were repeated with lines of half as many, and with a Fourier series that is smoother from one line to the next, each time with other random shifts. That changes the given tables of Seebeck coefficients and conductivities by 1% or less, with a coefficient's size taken as at least 86 μV/K and at most 500."]}, "run_times": {"this_property": ["r²SCAN+SOC single point with band energies, 9 runs (25 atoms, 32 k-points): from 17 s (bands at 4 k-points) to 4.0 min (bands at 49 k-points) on 16 vCPUs, summing to 20 min.", "Gaussian-process model of a hybrid's correction to the bands, 3 runs: 1 to 2 s each on 4 vCPUs (Intel Xeon), summing to 4 s.", "HSE06+SOC single point with band energies, 5 runs (25 atoms, 16 k-points, bands at 6 k-points, light settings): 2.4 to 2.9 min each on 32 vCPUs (AMD EPYC), summing to 13 min.", "BoltzTraP2, band interpolation and Boltzmann transport, 3 runs (25 atoms, 19 bands): from 27 s to 38 s (both of those: 306 irreducible k-points) on 4 vCPUs (AMD EPYC), summing to 98 s.", "BoltzTraP2, band interpolation and search for valleys (25 atoms, 19 bands, 64 irreducible k-points): 2 s on 4 vCPUs (AMD EPYC).", "Together these used 12 vCPU-hours."]}}